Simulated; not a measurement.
{"formula": "RbCl2F7", "space_group": "P-1", "property": "band gap", "method": {"name": "HSE06, without phonons or spin–orbit coupling, but for the values that name the coupling", "program": "dft"}, "notes": ["Coordinates of k are in the reciprocal axes of the conventional cell."], "caution": "The crystal's structure or ground state is in some doubt; see the notes after the results.", "structure": {"cell": {"a": 7.726, "b": 7.152, "c": 7.917, "alpha": 110.82, "beta": 119.14, "gamma": 96.87}, "sites": [["Rb", "2i", 0.0795, 0.2912, 0.2918], ["Cl", "2i", 0.248, 0.3211, 0.8485], ["Cl", "2i", 0.4538, 0.9206, 0.6596], ["F", "2i", 0.1366, 0.4318, 0.9739], ["F", "2i", 0.1801, 0.77, 0.5216], ["F", "2i", 0.2342, 0.1188, 0.9253], ["F", "2i", 0.2516, 0.5272, 0.7711], ["F", "2i", 0.2682, 0.9447, 0.2028], ["F", "2i", 0.3883, 0.193, 0.6851], ["F", "2i", 0.4969, 0.6856, 0.6158]], "relaxed_in": "r²SCAN", "starting_structure": "a guess, made by putting other elements into another crystal's structure, and relaxing or resizing it with learned potentials"}, "values": {"band_gap_eV": 4.84, "gap_type": "indirect, but nearly direct", "valence_top_at": "zone-boundary point k = (0.5, 0, −0.5)", "conduction_bottom_at": "zone-boundary point k = (0.5, 0.5, −0.5)", "least_direct_gap_eV": 4.86, "least_direct_gap_at": "zone-boundary point k = (0.5, 0.5, −0.5)", "band_gap_with_spin_orbit_eV": 4.84}, "ground_state": {"method": "r²SCAN", "program": "dft", "energy_above_hull_meV_per_atom": 3, "band_gap_eV": 3.34, "magnetic_order": "none"}, "notes_on_the_results": {"notes": ["Spin–orbit coupling doesn't change the gap in r²SCAN on this structure, and so is taken not to change HSE06's.", "The remaining notes are on the crystal's structure and ground state.", "The crystal's relaxation moved far from the starting structure."], "on_the_method": {"known_error": "In our tests on ten ionic halides to which it gave 4 to 6 eV, HSE06 was 1.1 to 2.6 eV narrower than the measured band gap."}}, "run_times": {"this_property": ["HSE06 single point with band energies (20 atoms, 3×3×3 k-mesh, bands at 8 k-points): 13 s on 16 vCPUs (AMD EPYC).", "r²SCAN+SOC single point with band energies (20 atoms, 36 k-points, with a search for the band edges over many further k-points): 27 s on 16 vCPUs (Intel Xeon).", "Together these used 11 vCPU-minutes.", "Of these, the runs added for a study of the band edges with spin–orbit coupling (methods run: r²SCAN+SOC) used 7.2 vCPU-minutes.", "A calculation may also rest on runs that weren't added for it."]}}